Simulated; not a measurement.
{"formula": "Tm(OH)2Cl", "space_group": "P2_1/m", "property": "lattice thermal conductivity", "of": {"temperature_K": 600}, "method": {"name": "the phonons' Boltzmann equation with three-phonon, four-phonon and isotope scattering, and wave-like tunnelling between branches, on forces from r²SCAN+rVV10", "program": "Our DFT code, phono3py 4.13 and FourPhonon 1.3, with our own scripts for the force constants", "known_error": "In our tests near 300 K, some in PBEsol, crystals that were too anharmonic for this method or had imaginary modes came out at 0.3 to 4 times the measured value."}, "notes": ["Wavevectors q are in the reciprocal axes of the conventional cell.", "Our tests of these vibrations against measurement had no crystal with a partly filled 4f shell in the core.", "The remaining notes are on the crystal's structure and ground state.", "Tm is calculated as trivalent, with its 4f electrons held in the core, so their moment and levels are left out. Its PAW file is pslibrary's, regenerated with an added f projector that was set by agreement with VASP.", "Tm's empty 4f level may really lie below the conduction band, and narrow the gap.", "The gap in r²SCAN+rVV10 is usually too narrow, unless a real 4f level lies inside it."], "caution": "Some of these results are doubtful; see the notes after them.", "structure": {"cell": {"a": 6.102, "b": 3.512, "c": 6.523, "beta": 105.54}, "sites": [["Tm", "2e", 0.2183, 0.25, 0.3917], ["O", "2e", 0.0454, 0.25, 0.6603], ["O", "2e", 0.6048, 0.25, 0.408], ["H", "2e", 0.1375, 0.25, 0.8066], ["H", "2e", 0.6255, 0.25, 0.2658], ["Cl", "2e", 0.7281, 0.25, 0.9256]], "relaxed_in": "r²SCAN+rVV10", "starting_structure": "a measured one from the Crystallography Open Database"}, "values": {"conductivity_W_per_m_K": null}, "ground_state": {"method": "r²SCAN+rVV10", "program": "our DFT code", "energy_above_hull_meV_per_atom": 0, "magnetic_order_without_4f_moments": "none"}, "notes_on_the_results": {"notes": ["The conductivity isn't settled, since the calculation gives its phonons a mean width of 23.0% of their frequencies, counting none as over 100%, which is too wide for the method, whose limit is 8%. That width may be the method's error, since the crystal has stiff bonds, with phonons up to 3711 cm⁻¹, and where such bonds swing, as in a molecular ion, this method can overstate four-phonon scattering. Without four-phonon scattering, whose calculated rates are unsure once they are so high, the mean width would be 3.2%. The fitted force constants give no imaginary phonon.", "Much of the heat would pass by tunnelling between modes, which this method overestimates in a crystal of weakly bound layers, chains or molecules. The solution itself came to 2.82 W/(m K), as a mean over directions. That and the figures below may be far off, and count as no values. In our tests, crystals that were too anharmonic mostly came out at 0.4 to 0.9 times their measured conductivities, but CuI at 4 times. The force constants were fitted to the forces in 118 randomly displaced supercells, with Born charges found by perturbation theory in our DFT code with r²SCAN.", "By direction, the solution came to 2.56 W/(m K) along a, 3.65 along b and 2.39 along c, and its principal values are 2.14, 2.67 and 3.65. The lowest lies 28° from the normal to a and b. The lowest isn't settled, since much of it is tunnelling between modes, which this method overestimates across weakly bound layers or chains.", "The heat capacity is 3.00 MJ/(m³ K). In displacements as large as classical thermal motion's, the cubic forces are 25% of the harmonic ones. The strongest bonds set that figure, which says little of a loosely held atom. Over all the modes, most of which carry little heat, the phonons' widths are on average 23.0% of their frequencies, and would be 3.2% without four-phonon scattering. Four-phonon collisions make 22% of the scattering of those that carry the heat.", "Half of the heat is carried by phonons below 56 cm⁻¹, and nine tenths below 168, in a spectrum that reaches 3711 and whose widest gap runs from 877 to 3670. Half is carried by free paths of over 10.0 nm, in modes that hold 1.1% of the heat capacity. Half is carried by phonons that are faster than 2.3 km/s, and half by those that live longer than 3.5 ps. These medians follow whichever modes still carry the heat, so more scattering can raise them.", "By frequency, in steps of 50 cm⁻¹ from zero, the shares of the heat are 42, 27, 16, 8, 1, 1 and 2%, with 4% above 350. By branch, counted from the lowest at each wavevector, the first 6 carry 19, 23, 28, 5, 5 and 4%, and the other 30 together 16%.", "These are the 8 modes with the largest shares of the heat on this mesh of 637 wavevectors, each with its number of equivalent wavevectors, its frequency, speed and lifetime, and their joint share: branch 3 at q = (0, 1/13, 0), ×2, 39 cm⁻¹, 5.3 km/s, 19 ps, 4.4%; branch 3 at q = (1/7, 0, 0), ×2, 34 cm⁻¹, 4.3 km/s, 16 ps, 2.6%; branch 3 at q = (0, 0, 1/7), ×2, 30 cm⁻¹, 3.8 km/s, 19 ps, 2.4%; branch 3 at q = (1/7, 1/13, 0), ×4, 54 cm⁻¹, 4.7 km/s, 6.4 ps, 2.1%; branch 1 at q = (0, 0, 1/7), ×2, 14 cm⁻¹, 2.0 km/s, 54 ps, 1.9%; branch 2 at q = (1/7, 1/13, −1/7), ×4, 35 cm⁻¹, 2.9 km/s, 15 ps, 1.8%; branch 2 at q = (1/7, 1/13, 0), ×4, 31 cm⁻¹, 2.8 km/s, 16 ps, 1.8%; branch 3 at q = (1/7, 0, −1/7), ×2, 43 cm⁻¹, 4.3 km/s, 11 ps, 1.8%. The modes nearest Γ also stand for the longer waves that the mesh misses, so their shares, and those of the lowest frequencies, depend on the mesh. The four-phonon rates are sampled at random, so the lifetime and share of a mode that is scattered mostly that way can be far off.", "It would be 31% higher without four-phonon scattering, the same with one isotope of each element, and 2% lower by relaxation times, which treat every collision as resisting the flow. Tunnelling between modes gives 26% of it, or 0.73 W/(m K), which is left out of the shares of the heat above. Our own correction for the longest sound waves, which phono3py's mesh samples poorly, gives 10% of the conductivity. In grains of 100 nm, whose walls scatter every phonon, it is 2.45 W/(m K), or 87% as much. That includes 0.73 W/(m K) of tunnelling, which was calculated again with the walls' scattering added to the modes' widths. Of the heat in those grains, tunnelling aside, half is carried below 69 cm⁻¹ and nine tenths below 176, and the lowest three branches carry 65%. Tunnelling isn't calculated again for the mean values without four-phonon scattering and with one isotope of each element, but is held at 0.73 W/(m K).", "By the fitted force constants, the lowest optical mode at Γ is 107 cm⁻¹, moving the atoms mostly along c, with 91% of its kinetic energy on Tm; and the lowest mode of the waves that double the cell, at q = (0, 0, 1/2), is 33 cm⁻¹, moving the atoms mostly along a, with 83% of its kinetic energy on Tm and 13% on O. Under 40 cm⁻¹ the fit can be off by tens of cm⁻¹, and can hide a weak instability. A mode can be low because its atoms are heavy, so these shares needn't show which atom is held most loosely.", "At 600 K its phonons are strongly damped. Heat then also shifts their frequencies, which is left out, and can change the value by a third or more. The widths and the four-phonon share may be too high, and the conductivity too low, since the crystal has stiff bonds, with phonons up to 3711 cm⁻¹, and where such bonds swing, as in a molecular ion, this method can overstate four-phonon scattering. The 4f levels of Tm, which scatter phonons and hold heat in a real crystal, are left out. Hydrogen's zero-point motion is large, and its effect on the force constants is left out. In our test, r²SCAN gave LiH 1.5 times its measured conductivity, and NaH 3 times a pressed pellet's.", "A separate calculation of its harmonic spectrum, by frozen waves, found no imaginary mode at its own wavevectors."]}, "run_times": {"this_property": ["Drawing of randomly displaced supercells: 2 s on 4 vCPUs (AMD EPYC).", "Our DFT code, r²SCAN+rVV10 single point, 56 runs: from 9 s (36 atoms, 2×2×2 k-mesh) to 23 s (60 atoms, 4 k-points) on 4 vCPUs (AMD EPYC), summing to 14 min.", "Our DFT code, r²SCAN+rVV10 single point, 66 runs: from 6 s (48 atoms, 2×2×2 k-mesh) to 12 s (60 atoms, 2×2×2 k-mesh) on 16 vCPUs, summing to 9.7 min.", "Our DFT code, r²SCAN DFPT permittivity and Born charges with their ground state (12 atoms, 72 k-points, 288-point k-mesh for the field's response in a reduced basis, 576-point k-mesh for the sum of the electric susceptibility): 53 s on 16 vCPUs (AMD EPYC).", "phono3py and FourPhonon, phonon Boltzmann transport with three-phonon scattering and randomly sampled four-phonon processes, after a fit of force constants to given forces (12 atoms, 637 three-phonon q-points): 4.0 min on 16 vCPUs (AMD EPYC).", "Together these used 4.9 vCPU-hours."]}}